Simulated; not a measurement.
{"formula": "Ga2O3", "space_group": "C2/m", "property": "point defect", "of": {"defect": "W on Ga's site", "site": ["Ga", "4i", 0.3413, 0, 0.1855]}, "method": {"name": "DD-RSH-CAM supercell at one k-point, with the atoms relaxed from where r²SCAN left them after a search in PBEsol, and corrected for its size, with r²SCAN's changes of energy in a larger supercell of 160 atoms", "program": "VASP 6.6.1, with our DFT code for the band gap and the permittivities, and pydefect 0.10.1 for the correction", "known_error": "Only four levels of V to Ni in semiconductors were checked, which were 0.5 eV from measured ones on average and up to 1.2; those tests had no larger supercell, no relaxation in the hybrid and no 4d or 5d guest. This method failed a later check on impurities of many sorts, though it would have passed without the cases in Ge. It missed 6 of 24 measured levels, and we allowed at most a fifth. With each missed one put at a band edge, it was off by 19% of the gap on average, and a guess of mid-gap by 28%. That leaves out 82 more, which it hadn't settled or hadn't been run for. Of the 17 in hosts other than Ge it missed 3, and was off by 14%, against that guess's 25%."}, "notes": ["Where W has a partly filled d or f shell, its levels are less sure, since its starting structures and spins come from semilocal functionals, and a hybrid too can misplace such a shell.", "Each charge's spin was chosen at a k-point that splits degenerate levels, and in PBEsol unless another came close there, so a higher one may be the true one. Only the nearest neighbours are listed, so longer bonds may be left out. An element's sites are numbered in the order in which the structure lists them.", "In our tests on nine oxides of Zn, Cd or main-group metals, DD-RSH-CAM's gap was always wider than the measured one, by 0.7 eV on average. So this gap may be too wide, and levels may lie nearer one edge or both than is given.", "Spin–orbit coupling is left out, though it is strong in the 5d shell of W, so any level or spin that involves that shell is less sure.", "The remaining notes are on the crystal's structure and ground state.", "The gap in r²SCAN is typically 20 to 30% too narrow, by our tests."], "values": {"host_band_gap_eV": 5.73, "stable_charges": [3, 2, 1, 0], "transition_levels": [{"charges": "+3/+2", "above_valence_band_eV": 2.44, "below_conduction_band_eV": 3.29}, {"charges": "+2/+1", "above_valence_band_eV": 3.57, "below_conduction_band_eV": 2.16}, {"charges": "+1/0", "above_valence_band_eV": 4.69, "below_conduction_band_eV": 1.04}], "capture_of_a_carrier": {"charge_before": 3, "captures": "electron", "zero_phonon_line_eV": 3.29, "relaxation_energy_eV": 1.17, "mean_phonon_energy_meV": 87, "huang_rhys_factor": 13.5, "classical_barrier_to_nonradiative_capture_eV": 0.96, "emission_peak_if_radiative_eV": 2.12, "emission_width_at_300_K_eV": 0.77}}, "structure": {"cell": {"a": 12.255, "b": 3.039, "c": 5.808, "beta": 103.81}, "sites": [["Ga", "4i", 0.0905, 0, 0.2948], ["Ga", "4i", 0.3413, 0, 0.1855], ["O", "4i", 0.1642, 0, 0.6092], ["O", "4i", 0.1733, 0, 0.0635], ["O", "4i", 0.4963, 0, 0.7562]], "relaxed_in": "r²SCAN", "starting_structure": "a measured one from the Crystallography Open Database"}, "ground_state": {"method": "r²SCAN", "program": "our DFT code", "energy_above_hull_meV_per_atom": 0, "magnetic_order": "none"}, "notes_on_the_results": {"notes": ["Charges from +3 to −1 were calculated, in a supercell of 80 atoms whose images lie 9.5 Å apart. There, at one mean-value k-point, away from Γ, VASP relaxed 46 defect structures with PBEsol, and then, with r²SCAN, the best at each charge that the defect held. A relaxation stops, often at its first step in the second functional, once it is predicted to gain under 4 meV more in the first or 8 meV in the second, and that gain is counted. One that runs out of steps may have up to 50 meV left. The size correction (after Kumagai and Oba) uses a static permittivity of 10.0 to 12.4 by axis. Each of two sites of Ga had its own search through the charges. The numbers here are for the site Ga2, on which the defect costs least in r²SCAN, to within 0.05 eV, at a charge of 0.", "VASP then relaxed the perfect cell and four of the defect's structures in DD-RSH-CAM, on the same lattice. The perfect cell's atoms moved by up to 0.05 Å, which gained 0.13 eV, and the defect's structures were given the same moves beforehand. The valence-band top is the perfect cell's highest level, moved by r²SCAN's step from its k-point to the true top. The gap of 5.73 eV is DD-RSH-CAM's by our DFT code on r²SCAN's structure, plus the 0.06 eV by which relaxing widened it at the cell's k-point. DD-RSH-CAM's share of exact exchange falls from 100% at short range to 26% at long range, which is the inverse of the crystal's electronic permittivity, and is half way between at 0.3 Å.", "With r²SCAN, VASP also relaxed the states that are stable or nearly so in a larger supercell, of 160 atoms whose images lie 12.2 Å apart, and corrected them likewise. That changed their energies by +0.01 eV at +3, −0.02 eV at +2, −0.02 eV at +1 and −0.04 eV at 0. DD-RSH-CAM wasn't run in that cell, and its energies at those charges are given the same changes.", "As the Fermi level rises through the gap, the defect's charge goes from +3 to +2, then +1, then 0. (+3/+2) lies 2.44 eV above the valence-band top and 3.29 eV below the conduction-band bottom. (+2/+1) lies 3.57 eV above the valence-band top and 2.16 eV below the conduction-band bottom. (+1/0) lies 4.69 eV above the valence-band top and 1.04 eV below the conduction-band bottom. No negative state was found to be stable in the gap.", "Counting from the valence-band top, the study from r²SCAN's energies, in HSE06's gap of 4.2 eV, has (+3/+2) at 1.85 eV; (+2/+1) at 2.99 eV; (+1/0) at 3.99 eV. That puts (+3/+2) 2.32 eV, (+2/+1) 1.19 eV and (+1/0) 0.19 eV below HSE06's conduction-band bottom.", "At a charge of +3, it has 6 O at 1.83 to 2.02 Å, where Ga had 6 O at 1.94 to 2.08 Å. At a charge of +2, with one unpaired electron and 87% of the atoms' spin on one W, it has 6 O at 1.90 to 2.07 Å, where Ga had 6 O at 1.94 to 2.08 Å. At a charge of +1, with two unpaired electrons and 93% of the atoms' spin on one W, it has 6 O at 1.97 to 2.10 Å, where Ga had 6 O at 1.94 to 2.08 Å. At a charge of 0, with three unpaired electrons and 94% of the atoms' spin on one W, it has 6 O at 2.07 to 2.13 Å, where Ga had 6 O at 1.94 to 2.08 Å.", "The defect's own relaxation in DD-RSH-CAM gained 0.09 eV at +3, 0.06 eV at +2, 0.05 eV at +1 and 0.01 eV at 0.", "At a charge of +3 the defect can capture an electron from the conduction-band bottom, which frees 3.29 eV. The atoms then move, by 1.9 amu^½ Å in mass-weighted distance, and give 1.17 eV to phonons, so the emission peaks at 2.12 eV. Of that relaxation, 0.35 eV is the correction for the cell's size, mostly for the ions' polarisation beyond it. The motion and its forces are only those within the cell. By the forces that set off that motion, the phonons' mean energy is 87 meV, and so the Huang–Rhys factor is 13. That makes the band 0.75 eV wide at half its height in the cold, and 0.77 eV at 300 K. The two states' parabolas cross 0.96 eV up, which is the classical barrier to capture without light. Any error in DD-RSH-CAM's gap passes into these energies. Stiff modes rule the phonons' mean energy, so the Huang–Rhys factor is a lower bound. This isn't the light of a transition within W's own d or f shells, which wasn't calculated. This hybrid's light wasn't checked against measurement.", "The levels on the other site are only for information, and are from r²SCAN's energies in the first supercell, counted from HSE06's valence-band top. On Ga1 it costs 0.40 eV more in mid-gap, and has (+3/+2) at 2.39 eV; (+2/+1) at 3.45 eV; (+1/0) shallow, about 0.03 eV from the conduction-band bottom by a hydrogen-like model.", "The functionals r²SCAN, HSE06 and DD-RSH-CAM agree that this defect can turn positive (a donor level), and that it is stable at a charge of +3, +2, +1 and 0. A level counts here however deep it is, and needn't dope the crystal. Of the levels that can be compared, (+1/0) differs most: r²SCAN, HSE06 and DD-RSH-CAM put it 95%, 93% and 82% of the way up their gaps, and differ by 13% of the gap. These results aren't independent: each hybrid starts from r²SCAN's structures and spins and tries no other charge, and r²SCAN takes HSE06's band edges.", "Across a series of dopants on Ga's site in this crystal, r²SCAN and HSE06 agree on the trend of the levels that both give as values. Among 8 dopants, 25 pairs of those levels have the same charges and lie at least 5% of the gap apart in some functional, and both put 25 of these pairs in the same order. That leaves out any level that one of them doesn't settle, on which they may agree less. On whether a dopant can turn positive, negative, both or neither anywhere in the gap, they agree for 9 of the 10 whose stable charges both give. DD-RSH-CAM has too few of those levels to be compared."]}, "run_times": {"this_property": ["Our DFT code, r²SCAN DFPT permittivity and Born charges with their ground state (10 atoms, 96 k-points, further k-points of its own for the field's response): 20 s on 4 vCPUs (AMD EPYC 9R45).", "Our DFT code, RPA@r²SCAN dielectric matrix at one q-point with its ground state (10 atoms, 6 k-points, 943 empty bands, 150 eV screening cutoff): 6 s on 16 vCPUs (AMD EPYC).", "Our DFT code, DD-RSH-CAM single point (10 atoms, 72 k-points): 25 s on 16 vCPUs (AMD EPYC).", "Our DFT code, DD-RSH-CAM's screened stand-in single point with band energies (10 atoms, 72 k-points, bands at 5 k-points): 52 s on 16 vCPUs (AMD EPYC).", "Our DFT code, r²SCAN single point (10 atoms, 96 k-points): 14 s on 4 vCPUs (Intel Xeon).", "Our DFT code, HSE06 single point with band energies (10 atoms, 72 k-points, bands at 5 k-points): 32 s on 16 vCPUs (Intel Xeon).", "Our DFT code, r²SCAN single point with band energies (10 atoms, 200 k-points, bands at 4 k-points): 5 s on 4 vCPUs (Intel Xeon).", "Our DFT code, r²SCAN DFPT Γ-point phonons, permittivity and Born charges with their ground state (10 atoms, 96 k-points, further k-points of its own for the field's response): 20 s on 16 vCPUs (Intel Xeon).", "pydefect, finite-size charge corrections, 57 runs: 1 to 3 s each on 4 vCPUs (AMD EPYC), summing to 2.0 min.", "Its runs, timed or not, include those on the perfect crystal, and the semilocal search for the defect's structures."]}}